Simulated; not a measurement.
{"title": "Cl* + H* → HCl(g), at facing atoms of two dimer rows (Si–Cl and Si–H) on Si(001)-2×1", "sort": "recombinative desorption", "process": "epitaxy on Si from the vapour, or its doping, pretreatment or contamination", "equation": "Cl* + H* → HCl(g)", "surface": "Si(001)-2×1: rows of dimers, eight to a cell. It is clean but for the reacting site. The site is facing atoms of two dimer rows (Si and Si), of which the first bears Cl and the second H. In the equation, * marks a group on the surface.", "series": [{"series": "recombinative desorption, as the site changes (reaction: Cl* + H* → HCl(g); crystal: Si; face: (001)-2×1; cover of the other sites: none)", "what_changes": "the site", "here": "at facing atoms of two dimer rows (Si–Cl and Si–H)"}, {"series": "recombinative desorption, as the reaction changes (crystal: Si; face: (001)-2×1; cover of the other sites: none; site: facing atoms of two dimer rows)", "what_changes": "the reaction", "here": "Cl* + H* → HCl(g), at facing atoms of two dimer rows (Si–Cl and Si–H)"}, {"series": "recombinative desorption, as the crystal changes (reaction: Cl* + H* → HCl(g); face: (001)-2×1; cover of the other sites: none; site: facing atoms of two dimer rows)", "what_changes": "the crystal", "here": "Si, at facing atoms of two dimer rows (Si–Cl and Si–H)"}, {"series": "recombinative desorption, as the cover of the other sites changes (reaction: Cl* + H* → HCl(g); crystal: Si; face: (001)-2×1; at facing atoms of two dimer rows (Si–Cl and Si–H))", "what_changes": "the cover of the other sites", "here": "none"}, {"series": "recombinative desorption, as the site's atoms change (reaction: Cl* + H* → HCl(g); crystal: Si; face: (001)-2×1; cover of the other sites: none; site: facing atoms of two dimer rows)", "what_changes": "the site's atoms", "here": "at facing atoms of two dimer rows (Si–Cl and Si–H)"}], "method": {"slab": "The slab has 7 atomic layers, and was built at the bulk's r²SCAN+rVV10 lattice constants. Its lowest two layers are held, as is the underside's ending of H. The top's reconstruction and cover were chosen, and weren't tested against others. For this record DFT relaxed all but the 64 held atoms of the slab's 146 (Si₁₁₂H₃₃Cl), in a periodic cell of 15.37 by 15.37 Å at 90° (2.36 nm²) that is 22.5 Å high.", "dft": "Plane-wave PAW DFT in our DFT code, with a cutoff of 510 eV (around which the plane waves fade out), the single k-point (0.25, 0.25), Gaussian smearing of 0.02 eV and a dipole correction. Each gas is one molecule in a box, at the same cutoff. Structures were converged on r²SCAN+rVV10's own forces, to 0.03 eV/Å unless a doubt says otherwise, by our optimiser, in which a learned potential only chooses the next point. Each energy is then a single point with a search for lower electronic states, magnetic ones included. The values in HSE06-D3(BJ), rev-vdW-DF2 and RPBE are such single points on r²SCAN+rVV10's structures, and not those methods' own minima or saddles. RPBE has no dispersion term, so can put a state that dispersion binds, as it does a large adsorbed molecule, far too high.", "search": "Paths were searched with the potential PET-MAD (PET-MAD-S 1.6, learned from r²SCAN without spin), with D3(BJ) added. From 1 choice of reacting atoms it relaxed 80 poses with the bonds half made, tried to climb from 1 of them to saddles, and drove the bonds from 10 other starts, and found 10 paths, repeats included. One of the lowest paths was then tried in DFT. Each saddle has a negative curvature in DFT, and was followed down on both sides. A lower path, or another reaction altogether, may exist.", "zero_point_terms": "They are harmonic, from the vibrations of 10 atoms at and around the reacting bonds, with all the others held. Each is for r²SCAN+rVV10's own states, and needn't suit a method whose value is between others."}, "known_errors": ["This sort of step missed our check against measurements. Against 6 measured barriers to the desorption of H₂ from Si, Ge and diamond, and of HCl and HBr from Ge, with zero-point terms added and the lowest of our mechanisms for each, r²SCAN+rVV10 was off by 0.33 eV on average (15% of their mean size), and too high in 4. On the same structures the error was 0.34 eV (15%) in HSE06-D3(BJ), 0.43 eV (19%) in rev-vdW-DF2, 0.49 eV (21%) in RPBE. Of 8 differences over 0.3 eV between those cases, r²SCAN+rVV10 had the right sign in 8, and was off by 0.63 eV (39%) on average. Most of the references rest on desorption peaks with an assumed prefactor, and are uncertain by about 15%. The largest misses, on diamond, are each for one mechanism. ", "In 94 random steps of this kind, a second search with two to four times the tries found a path more than 0.1 eV lower, or one with no barrier, in 6, where barriers averaged 1.0 eV. Six slower ones hadn't ended, and neither search can find a mechanism that wasn't among its routes.", "On our structures, mostly of non-metals, VASP's single points repeated 133 of r²SCAN+rVV10's barriers to 0.008 eV on average (1% of their mean size), and 159 reaction energies to 0.012 eV (1%). A finer k-mesh moved such values by under 0.01 eV on average (under 1%), and by 0.17 eV at most.", "Energies are electronic ones, extrapolated to no smearing, with no zero-point, thermal or entropy terms and no spin–orbit coupling. They hold for this slab and coverage, and the slab's size wasn't varied for this case."], "doubts": ["Some of these results are doubtful; see the notes after them."], "reacting_bonds": {"site_and_mechanism": "the two groups join and leave", "bonds_to_form": ["Cl146–H145"], "bonds_to_break": ["Si10–H145"], "bonds_free_to_break_or_stay": ["Si11–Cl146"]}, "outcome": "One saddle was found on the path. The path's largest rise is from the surface before the step to the products apart.", "values": [{"quantity": "barrier", "definition": "The energy of the saddle less that of the surface before the step.", "eV": {"r²SCAN+rVV10": 2.35, "HSE06-D3(BJ)": 2.21, "rev-vdW-DF2": 1.88, "RPBE": 1.94}, "agreement": "The slab's 3 methods with dispersion span 0.47 eV, or 20% of r²SCAN+rVV10's value.", "zero_point_term_to_add_eV": {"r²SCAN+rVV10": -0.1}}, {"quantity": "reverse barrier", "definition": "The energy of the saddle less that of the path's end.", "eV": {"r²SCAN+rVV10": 0.01, "HSE06-D3(BJ)": 0.06, "rev-vdW-DF2": 0.01, "RPBE": 0.05}, "agreement": "The slab's 3 methods with dispersion span 0.05 eV.", "zero_point_term_to_add_eV": {"r²SCAN+rVV10": -0.04}}, {"quantity": "largest rise", "definition": "Each method's own largest rise from one state to a later one, between the reactants and the products, among the states that it calculated. In r²SCAN+rVV10 it's from the surface before the step to the products apart.", "eV": {"r²SCAN+rVV10": 2.75, "HSE06-D3(BJ)": 2.6, "rev-vdW-DF2": 2.28, "RPBE": 1.94}, "agreement": "The slab's 3 methods with dispersion span 0.47 eV, or 17% of r²SCAN+rVV10's value.", "zero_point_term_to_add_eV": {"r²SCAN+rVV10": -0.08}}, {"quantity": "reaction energy", "definition": "The energy of the products apart less that of the surface before the step. It's negative where the step releases energy. The surface after is the lowest of 3 relaxed forms.", "eV": {"r²SCAN+rVV10": 2.75, "HSE06-D3(BJ)": 2.6, "rev-vdW-DF2": 2.28, "RPBE": 1.94}, "agreement": "The slab's 3 methods with dispersion agree on the sign, and span 0.47 eV, or 17% of r²SCAN+rVV10's value. RPBE, without dispersion, has the same sign as r²SCAN+rVV10.", "zero_point_term_to_add_eV": {"r²SCAN+rVV10": -0.08}}, {"quantity": "reaction energy before anything leaves", "definition": "The energy of the path's end less that of the surface before the step.", "eV": {"r²SCAN+rVV10": 2.34, "HSE06-D3(BJ)": 2.15, "rev-vdW-DF2": 1.87, "RPBE": 1.89}, "agreement": "The slab's 3 methods with dispersion agree on the sign, and span 0.47 eV, or 20% of r²SCAN+rVV10's value. RPBE, without dispersion, has the same sign as r²SCAN+rVV10.", "zero_point_term_to_add_eV": {"r²SCAN+rVV10": -0.06}}, {"quantity": "desorption energy of what leaves", "definition": "The energy of the products apart less that of the path's end. It includes the surface's relaxation afterwards, and no barrier to it was searched for.", "eV": {"r²SCAN+rVV10": 0.4, "HSE06-D3(BJ)": 0.45, "rev-vdW-DF2": 0.41, "RPBE": 0.05}, "agreement": "The slab's 3 methods with dispersion agree on the sign, and span 0.05 eV, or 12% of r²SCAN+rVV10's value. RPBE, without dispersion, has the same sign as r²SCAN+rVV10.", "zero_point_term_to_add_eV": {"r²SCAN+rVV10": -0.02}}], "rate_constants": {"about": "log₁₀ of rates in s⁻¹ over one saddle at one site, by harmonic transition-state theory. Each takes its method's energies, and r²SCAN+rVV10's quantum vibrations of the atoms that the zero-point terms cover, with those under 50 cm⁻¹ raised to that. The spread is that of the methods with dispersion. It isn't the whole error, since tunnelling, other paths, anharmonic motion and the other atoms' entropy are left out. None is given where a barrier is too low for the theory, or from a molecule that the method binds by under 3kT. They haven't been checked against measurements, and aren't rates of growth or etching.", "tables": [{"of": "From the surface before the step over the saddle. The products lie above this saddle, so the whole step can be far slower.", "rates": [{"celsius": 400, "log10_per_second": {"r²SCAN+rVV10": -3.4, "HSE06-D3(BJ)": -2.4, "rev-vdW-DF2": 0.2, "RPBE": -0.3}, "spread_in_decades": 3.6}, {"celsius": 600, "log10_per_second": {"r²SCAN+rVV10": 0.5, "HSE06-D3(BJ)": 1.3, "rev-vdW-DF2": 3.3, "RPBE": 2.9}, "spread_in_decades": 2.8}, {"celsius": 800, "log10_per_second": {"r²SCAN+rVV10": 3.0, "HSE06-D3(BJ)": 3.7, "rev-vdW-DF2": 5.3, "RPBE": 4.9}, "spread_in_decades": 2.3}, {"celsius": 1000, "log10_per_second": {"r²SCAN+rVV10": 4.7, "HSE06-D3(BJ)": 5.3, "rev-vdW-DF2": 6.6, "RPBE": 6.4}, "spread_in_decades": 1.9}]}]}, "notes": ["HSE06-D3(BJ)'s values are less sure, since the program warned of the surface before the step, the saddle, the path's end and the surface after the step (dispersion reference change)."], "states": {"about": "All of these are r²SCAN+rVV10's, unless a key names another method. An atom's number is its place in the cell, and a bonded neighbour is any atom within about 1.3 times the sum of the covalent radii, which at a saddle can be a mere contact. Energies count from the surface before the step, with any arriving gas far away. An imaginary wavenumber is from DFT's curvature along a direction that the optimiser's model gave, so its size is a lower limit. Stiff vibrations are the harmonic ones above 1300 cm⁻¹, of the atoms around the reacting bonds alone. Bader's charges are left out where their basins were doubtful, and on a slab with covalent bonds between like atoms, where their signs can mislead. Löwdin's are on another scale, and are too positive by the electrons that their orbitals miss, as their mean shows. Atoms' moments are Hirshfeld's. A slab's gap and edges are those of the whole thin slab at its k-points, surface states and underside included, so they aren't the material's own. Those points omit Γ, so they can overstate even the slab's gap, and serve only to compare states. Where a molecule has no bound empty level, its LUMO is a state of its box. The dipole is the whole cell's, and is positive where its positive end is on top.", "in_order": [{"state": "the surface before the step", "is": "a minimum", "energy_eV": 0.0, "lengths_Å": {"Cl146–H145": 3.97, "Si10–H145": 1.49, "Si11–Cl146": 2.08}, "stiff_vibrations_per_cm": [2178], "bonded_neighbours_Å": {"Si10": "H145 1.49, Si26 2.36, Si22 2.36, Si9 2.39", "Si11": "Cl146 2.08, Si23 2.36, Si27 2.36, Si12 2.41", "H145": "Si10 1.49", "Cl146": "Si11 2.08"}, "loewdin_charges_e": {"Si10": 0.19, "Si11": 0.38, "H145": -0.03, "Cl146": -0.23, "mean of all atoms": 0.04}, "moments_muB": {"cell": 0.0, "Si9": 0.58, "Si12": -0.57}, "gap_eV": {"r²SCAN+rVV10": 0.59, "HSE06-D3(BJ)": 0.92}, "band_edges_from_the_vacuum_eV": {"r²SCAN+rVV10": {"highest_filled": -5.26, "lowest_empty": -4.67}, "HSE06-D3(BJ)": {"highest_filled": -5.41, "lowest_empty": -4.49}}, "dipole_e_Å": -0.34}, {"state": "the path's start", "is": "a minimum", "energy_eV": 0.0, "lengths_Å": {"Cl146–H145": 3.97, "Si10–H145": 1.49, "Si11–Cl146": 2.08}}, {"state": "the saddle", "is": "a saddle", "energy_eV": 2.35, "lengths_Å": {"Cl146–H145": 1.41, "Si10–H145": 2.13, "Si11–Cl146": 2.76}, "angles_deg": {"Si10–H145–Cl146": 173, "Si11–Cl146–H145": 114}, "imaginary_wavenumber_per_cm": 112, "stiff_vibrations_per_cm": [1334], "bonded_neighbours_Å": {"Si10": "Si22 2.38, Si26 2.38, Si9 2.39", "Si11": "Si27 2.33, Si23 2.33, Si12 2.42", "H145": "Cl146 1.41", "Cl146": "H145 1.41"}, "loewdin_charges_e": {"Si10": -0.15, "Si11": 0.28, "H145": 0.18, "Cl146": -0.14, "mean of all atoms": 0.04}, "gap_eV": {"r²SCAN+rVV10": 0.53, "HSE06-D3(BJ)": 0.91}, "dipole_e_Å": -0.35}, {"state": "the path's end", "is": "a minimum", "energy_eV": 2.34, "lengths_Å": {"Cl146–H145": 1.33, "Si10–H145": 2.44, "Si11–Cl146": 2.92}, "stiff_vibrations_per_cm": [2198], "bonded_neighbours_Å": {"Si10": "Si9 2.36, Si22 2.38, Si26 2.38", "Si11": "Si27 2.33, Si23 2.33, Si12 2.39", "H145": "Cl146 1.33", "Cl146": "H145 1.33"}, "loewdin_charges_e": {"Si10": -0.18, "Si11": 0.27, "H145": 0.22, "Cl146": -0.12, "mean of all atoms": 0.04}, "gap_eV": {"r²SCAN+rVV10": 0.57, "HSE06-D3(BJ)": 0.95}, "dipole_e_Å": -0.33}, {"state": "the surface after the step", "is": "a minimum", "bonded_neighbours_Å": {"Si10": "Si9 2.34, Si26 2.39, Si22 2.39", "Si11": "Si27 2.33, Si23 2.33, Si12 2.34"}, "loewdin_charges_e": {"Si10": -0.12, "Si11": 0.24, "mean of all atoms": 0.04}, "gap_eV": {"r²SCAN+rVV10": 0.59, "HSE06-D3(BJ)": 0.97}, "band_edges_from_the_vacuum_eV": {"r²SCAN+rVV10": {"highest_filled": -5.35, "lowest_empty": -4.76}, "HSE06-D3(BJ)": {"highest_filled": -5.51, "lowest_empty": -4.55}}, "dipole_e_Å": -0.33}, {"state": "the leaving gas", "is": "a molecule of HCl", "lengths_Å": {"Cl146–H145": 1.28}, "stiff_vibrations_per_cm": [2972], "bonded_neighbours_Å": {"H145": "Cl146 1.28", "Cl146": "H145 1.28"}, "loewdin_charges_e": {"H145": 0.28, "Cl146": -0.19, "mean of all atoms": 0.05}, "homo_lumo_gap_eV": {"r²SCAN+rVV10": 7.77, "HSE06-D3(BJ)": 8.29}}]}, "structures": {"about": "Positions in Å of the reacting groups and the atoms that hold them, with the vacuum along +z. The slab is periodic in its plane, so two bonded atoms may be printed a cell apart. The minima and saddles are r²SCAN+rVV10's.", "the path's start": "Si9 0.68 7.69 14.90; Si10 3.06 7.69 15.00; Si11 8.31 7.69 14.94; Si12 10.72 7.69 14.94; Si22 3.74 5.80 13.76; Si23 7.79 5.69 13.79; Si26 3.74 9.57 13.76; Si27 7.79 9.68 13.79; H145 3.61 7.69 16.38; Cl146 7.55 7.69 16.87", "the saddle": "Si9 1.03 7.69 14.61; Si10 3.34 7.69 15.21; Si11 8.49 7.69 14.66; Si12 10.81 7.69 15.35; Si22 3.76 5.85 13.76; Si23 7.79 5.66 13.76; Si26 3.76 9.52 13.76; Si27 7.79 9.72 13.76; H145 5.24 7.68 16.17; Cl146 6.57 7.68 16.64", "the path's end": "Si9 1.01 7.69 14.58; Si10 3.28 7.69 15.24; Si11 8.57 7.69 14.62; Si12 10.85 7.69 15.32; Si22 3.75 5.86 13.78; Si23 7.80 5.66 13.77; Si26 3.75 9.51 13.78; Si27 7.80 9.72 13.77; H145 5.46 7.69 16.32; Cl146 6.69 7.69 16.85"}, "notes_on_the_results": {"doubts": ["A further relaxation, which began with an unpaired electron on each lone dangling bond, lowered the surface before the step by 0.29 eV in r²SCAN+rVV10, and the values use that form. The way to it wasn't calculated, and any other state with two such bonds may be too high by about as much.", "The total spin changes between the surface before the step and the path's start. The crossing between the spin states wasn't calculated, and may lie higher or slow the step.", "The total spin changes between the path's start and the saddle. The crossing between the spin states wasn't calculated, and may lie higher or slow the step."]}, "run_times": ["relaxations with the learned potential PET-MAD and D3(BJ) (146 atoms): 72 s on 8 vCPUs (AMD EPYC).", "r²SCAN+rVV10 relaxation in our DFT code, with the learned potential PET-MAD choosing the steps, 8 runs (144 to 148 atoms): 53 to 208 s each on 16 vCPUs (AMD EPYC, Intel Xeon).", "r²SCAN+rVV10 single point in our DFT code, with a search for lower electronic states, 11 runs (144 to 146 atoms): 129 to 718 s each on 16 vCPUs (AMD EPYC, Intel Xeon).", "search for the step's paths with the learned potential PET-MAD and D3(BJ) (146 atoms): 1,063 s on 16 vCPUs (Intel Xeon).", "r²SCAN+rVV10 search for saddles and their ends in our DFT code, with the learned potential PET-MAD choosing the steps (146 atoms): 5,656 s on 16 vCPUs (AMD EPYC).", "r²SCAN+rVV10 relaxation of a molecule in our DFT code, with the learned potential PET-MAD choosing the steps (2 atoms): 33 s on 8 vCPUs (Intel Xeon).", "r²SCAN+rVV10 single point of a molecule in our DFT code, with a search for lower electronic states (2 atoms): 32 s on 8 vCPUs (Intel Xeon).", "rev-vdW-DF2 single point of a molecule in our DFT code, with a search for lower electronic states (2 atoms): 17 s on 8 vCPUs (AMD EPYC).", "RPBE single point of a molecule in our DFT code, with a search for lower electronic states (2 atoms): 10 s on 8 vCPUs (AMD EPYC).", "HSE06-D3(BJ) single point of a molecule in our DFT code, with a search for lower electronic states (2 atoms): 26 s on 8 vCPUs (Intel Xeon).", "rev-vdW-DF2 single point in our DFT code, with a search for lower electronic states (146 atoms): 180 s on 16 vCPUs (AMD EPYC).", "RPBE single point in our DFT code, with a search for lower electronic states (146 atoms): 139 s on 16 vCPUs (AMD EPYC).", "HSE06-D3(BJ) single point in our DFT code, with a search for lower electronic states (146 atoms): 792 s on 16 vCPUs (AMD EPYC).", "rev-vdW-DF2 single points on 3 structures in our DFT code, with a search for lower electronic states (146 atoms): 189 s on 16 vCPUs (AMD EPYC).", "RPBE single points on 3 structures in our DFT code, with a search for lower electronic states (146 atoms): 491 s on 16 vCPUs (Intel Xeon).", "HSE06-D3(BJ) single points on 3 structures in our DFT code, with a search for lower electronic states (146 atoms): 1,412 s on 16 vCPUs (AMD EPYC).", "r²SCAN+rVV10 force constants by finite differences in our DFT code, 4 runs (144 to 146 atoms): 470 to 5,448 s each on 16 vCPUs (AMD EPYC, Intel Xeon).", "r²SCAN+rVV10 force constants by finite differences in our DFT code (2 atoms): 32 s on 8 vCPUs (AMD EPYC)."]}